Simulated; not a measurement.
{"title": "Ga(CH₃)₃(g) → Ga(CH₃)₂* + CH₃*, at two bonded surface atoms (bare Ga and bare N) on GaN(10-10), strained by −1.5% in its plane", "sort": "dissociative adsorption", "process": "epitaxy on GaN from the vapour, or its doping, pretreatment or contamination", "equation": "Ga(CH₃)₃(g) → Ga(CH₃)₂* + CH₃*", "surface": "GaN(10-10), strained by −1.5% in its plane: the unreconstructed m-plane. It is clean. The site is two bonded surface atoms (Ga and N), which are bare. In the equation, * marks a group on the surface.", "molecules": ["trimethylgallium"], "series": [{"series": "dissociative adsorption, as the strain changes (reaction: Ga(CH₃)₃(g) → Ga(CH₃)₂* + CH₃*; crystal: GaN; face: (10-10); cover of the other sites: none; at two bonded surface atoms (bare Ga and bare N))", "what_changes": "the strain", "here": "strained by −1.5% in its plane"}, {"series": "dissociative adsorption, as the reaction changes (crystal: GaN; face: (10-10); cover of the other sites: none; strain: strained by −1.5% in its plane; at two bonded surface atoms (bare Ga and bare N))", "what_changes": "the reaction", "here": "Ga(CH₃)₃(g) → Ga(CH₃)₂* + CH₃*"}], "method": {"slab": "The slab has 6 atomic layers, and was built, before its strain, at the bulk's r²SCAN+rVV10 lattice constants. Its lowest two layers are held, as is the underside's ending of H. The top's reconstruction and cover were chosen, and weren't tested against others. For this record DFT relaxed all but the 48 held atoms of the slab's 112 (Ga₄₈N₄₈H₁₆), in a periodic cell of 12.52 by 10.19 Å at 90° (1.28 nm²) that is 25 Å high.", "dft": "Plane-wave PAW DFT in our DFT code, with a cutoff of 510 eV (around which the plane waves fade out), a 2×2 mesh of k-points shifted from Γ by 0.5 and 0.5 of a step, Gaussian smearing of 0.02 eV and a dipole correction. Each gas is one molecule in a box, at the same cutoff. Structures were converged on r²SCAN+rVV10's own forces, to 0.03 eV/Å unless a doubt says otherwise, by our optimiser, in which a learned potential only chooses the next point. Each energy is then a single point with a search for lower electronic states, magnetic ones included. The values in HSE06-D3(BJ), rev-vdW-DF2, RPBE and ωB97M-V are such single points on r²SCAN+rVV10's structures, and not those methods' own minima or saddles. RPBE has no dispersion term, so can put a state that dispersion binds, as it does a large adsorbed molecule, far too high.", "search": "Paths were searched with the potential PET-MAD (PET-MAD-S 1.6, learned from r²SCAN without spin), with D3(BJ) added. From 2 choices of reacting atoms it relaxed 107 poses with the bonds half made, tried to climb from 17 of them to saddles, and drove the bonds from 10 other starts, and found 8 paths, repeats included. The choices were of these sorts: Ga(CH₃)₂ goes to the Ga atom and CH₃ to the N atom; Ga(CH₃)₂ goes to the N atom and CH₃ to the Ga atom. One of the lowest paths was then tried in DFT. A lower path, or another reaction altogether, may exist. Any barrier between the gas and the path's start wasn't searched for in DFT.", "zero_point_terms": "They are harmonic, from the vibrations of 19 atoms at and around the reacting bonds, with all the others held. Each is for r²SCAN+rVV10's own states, and needn't suit a method whose value is between others."}, "known_errors": ["This sort of step missed our check against measurements. Against 3 measured activation energies of hydrides' and HCl's sticking on Si(001) and Ge(001), with zero-point terms added and the lowest of our mechanisms for each, r²SCAN+rVV10 was off by 0.33 eV on average (98% of their mean size), and too low in each. On the same structures the error was 0.26 eV (77%) in HSE06-D3(BJ), 0.21 eV (62%) in rev-vdW-DF2, 0.19 eV (57%) in RPBE. An apparent activation energy of sticking is only a rough measure of the saddle's energy from the gas.", "In 94 random steps of this kind, a second search with two to four times the tries found a path more than 0.1 eV lower, or one with no barrier, in 6, where barriers averaged 1.0 eV. Six slower ones hadn't ended, and neither search can find a mechanism that wasn't among its routes.", "On our structures, mostly of non-metals, VASP's single points repeated 133 of r²SCAN+rVV10's barriers to 0.008 eV on average (1% of their mean size), and 159 reaction energies to 0.012 eV (1%). A finer k-mesh moved such values by under 0.01 eV on average (under 1%), and by 0.17 eV at most.", "Energies are electronic ones, extrapolated to no smearing, with no zero-point, thermal or entropy terms and no spin–orbit coupling. They hold for this slab and coverage, and the slab's size wasn't varied for this case."], "reacting_bonds": {"site_and_mechanism": "Ga(CH₃)₂ goes to the N atom and CH₃ to the Ga atom", "bonds_to_form": ["Ga113–N6", "C114–Ga2"], "bonds_to_break": ["Ga113–C114"]}, "outcome": "No barrier was found along this path. DFT followed it downhill to the reacted state. It starts 0.46 eV below the reactants apart, with the gas's nearest atom 3.1 Å from one of the surface's. The gas can also stay whole, as the adsorbed complex, and the barrier from that is unknown.", "values": [{"quantity": "barrier from the path's start to its end", "definition": "No saddle was found, in r²SCAN+rVV10. The other methods didn't test that.", "eV": {"r²SCAN+rVV10": 0.0}}, {"quantity": "adsorption energy", "definition": "The energy of the adsorbed complex less that of the reactants apart. It's negative where the gas binds, before it reacts. Only places near the reacting sites were searched.", "eV": {"r²SCAN+rVV10": -1.75, "HSE06-D3(BJ)": -1.88, "rev-vdW-DF2": -1.43, "RPBE": -0.21, "ωB97M-V": -1.82}, "agreement": "The slab's 4 methods with dispersion agree on the sign, and span 0.45 eV, or 26% of r²SCAN+rVV10's value. RPBE, without dispersion, has the same sign as r²SCAN+rVV10.", "zero_point_term_to_add_eV": {"r²SCAN+rVV10": 0.05}}, {"quantity": "reaction energy", "definition": "The energy of the path's end less that of the reactants apart. It's negative where the step releases energy. The product is the minimum in which this path ends, and may not be the lowest.", "eV": {"r²SCAN+rVV10": -2.63, "HSE06-D3(BJ)": -2.77, "rev-vdW-DF2": -2.33, "RPBE": -1.21, "ωB97M-V": -2.72}, "agreement": "The slab's 4 methods with dispersion agree on the sign, and span 0.44 eV, or 17% of r²SCAN+rVV10's value. RPBE, without dispersion, has the same sign as r²SCAN+rVV10.", "zero_point_term_to_add_eV": {"r²SCAN+rVV10": 0.07}}], "states": {"about": "All of these are r²SCAN+rVV10's, unless a key names another method. An atom's number is its place in the cell, and a bonded neighbour is any atom within about 1.3 times the sum of the covalent radii, which at a saddle can be a mere contact. Energies count from the surface before the step, with any arriving gas far away. A slab's gap and edges are those of the whole thin slab at its k-points, surface states and underside included, so they aren't the material's own. Those points omit Γ, so they can overstate even the slab's gap, and serve only to compare states. Where a molecule has no bound empty level, its LUMO is a state of its box. The dipole is the whole cell's, and is positive where its positive end is on top.", "in_order": [{"state": "the surface before the step", "is": "a minimum", "bonded_neighbours_Å": {"Ga2": "N6 1.80, N22 1.89, N23 1.89", "N6": "Ga2 1.80, Ga26 1.88, Ga27 1.88"}, "bader_charges_e": {"Ga2": 1.56, "N6": -1.58}, "gap_eV": {"r²SCAN+rVV10": 2.73, "HSE06-D3(BJ)": 3.57}, "band_edges_from_the_vacuum_eV": {"r²SCAN+rVV10": {"highest_filled": -6.0, "lowest_empty": -3.27}, "HSE06-D3(BJ)": {"highest_filled": -6.41, "lowest_empty": -2.84}}, "dipole_e_Å": 0.12}, {"state": "the arriving gas", "is": "a molecule of GaC₃H₉", "lengths_Å": {"Ga113–C114": 1.96}, "bonded_neighbours_Å": {"Ga113": "C118 1.96, C114 1.96, C122 1.96", "C114": "H116 1.09, H117 1.09, H115 1.09, Ga113 1.96"}, "bader_charges_e": {"Ga113": 1.31, "C114": -0.41}, "homo_lumo_gap_eV": {"r²SCAN+rVV10": 5.45, "HSE06-D3(BJ)": 6.18}}, {"state": "the adsorbed complex", "is": "a minimum off the path, the lowest that was found with the gas whole, which may lie at another site", "energy_eV": -1.75, "lengths_Å": {"Ga113–C114": 1.97, "Ga113–N6": 2.08, "Ga113–Ga10": 3.17}, "bonded_neighbours_Å": {"N6": "Ga2 1.85, Ga26 1.93, Ga27 1.93, Ga113 2.08", "Ga10": "N14 1.81, N31 1.90, N30 1.90", "Ga113": "C114 1.97, C122 2.04, C118 2.04, N6 2.08", "C114": "H115 1.09, H116 1.10, H117 1.10, Ga113 1.97"}, "bader_charges_e": {"N6": -1.63, "Ga10": 1.59, "Ga113": 1.37, "C114": -0.39, "sum over the atoms from the gas": -0.06}, "gap_eV": {"r²SCAN+rVV10": 2.71, "HSE06-D3(BJ)": 3.56}, "dipole_e_Å": 0.1}, {"state": "the path's start", "is": "no minimum, but the point from which DFT's free relaxation began, as the potential's search placed it", "energy_eV": -0.46, "lengths_Å": {"Ga113–N6": 3.62, "C114–Ga2": 3.59, "Ga113–C114": 1.98}}, {"state": "the path's end", "is": "a minimum", "energy_eV": -2.63, "lengths_Å": {"Ga113–N6": 1.91, "C114–Ga2": 1.97, "Ga113–C114": 3.23}, "bonded_neighbours_Å": {"Ga2": "N22 1.96, N23 1.97, N6 1.98, C114 1.97", "N6": "Ga113 1.91, Ga27 1.92, Ga26 1.92, Ga2 1.98", "Ga113": "N6 1.91, C118 1.94, C122 1.97", "C114": "H117 1.09, H116 1.09, H115 1.10, Ga2 1.97"}, "bader_charges_e": {"Ga2": 1.57, "N6": -1.67, "Ga113": 1.38, "C114": -0.42, "sum over the atoms from the gas": 0.15}, "gap_eV": {"r²SCAN+rVV10": 2.76, "HSE06-D3(BJ)": 3.59}, "dipole_e_Å": 0.37}]}, "structures": {"about": "Positions in Å of the reacting groups and the atoms that hold them, with the vacuum along +z. The slab is periodic in its plane, so two bonded atoms may be printed a cell apart. The minima and saddles are r²SCAN+rVV10's.", "the path's start": "Ga2 4.69 2.66 13.76; N6 4.70 4.45 14.04; N22 3.13 1.88 13.04; N23 6.26 1.88 13.04; Ga26 3.14 5.04 13.16; Ga27 6.25 5.04 13.15; Ga113 4.68 3.74 17.60; C114 4.21 1.86 17.22; H115 4.08 1.42 18.22; H116 3.27 1.69 16.69; H117 5.00 1.26 16.74; C118 3.22 4.97 18.08; H119 2.89 4.70 19.09; H120 3.54 6.01 18.12; H121 2.36 4.87 17.42; C122 6.55 4.18 17.94; H123 7.13 4.24 17.02; H124 6.66 5.13 18.47; H125 7.00 3.40 18.56", "the path's end": "Ga2 4.70 2.50 14.13; N6 4.69 4.48 14.02; N22 3.17 1.91 13.05; N23 6.22 1.92 13.03; Ga26 3.11 5.02 13.07; Ga27 6.27 5.03 13.08; Ga113 4.63 5.15 15.80; C114 4.86 1.93 16.00; H115 5.49 2.61 16.59; H116 3.90 1.87 16.50; H117 5.32 0.94 16.03; C118 3.17 4.74 17.02; H119 3.56 4.30 17.94; H120 2.67 5.67 17.29; H121 2.43 4.08 16.57; C122 6.06 6.41 16.31; H123 6.99 6.11 15.81; H124 5.83 7.46 16.07; H125 6.21 6.37 17.39"}, "run_times": ["relaxations with the learned potential PET-MAD and D3(BJ) (112 atoms): 31 s on 8 vCPUs (AMD EPYC).", "search for the step's paths with the learned potential PET-MAD and D3(BJ) (125 atoms): 3,800 s on 16 vCPUs (AMD EPYC).", "r²SCAN+rVV10 relaxation in our DFT code, with the learned potential PET-MAD choosing the steps, 2 runs (112 to 125 atoms): 101 to 136 s each on 16 vCPUs (AMD EPYC).", "r²SCAN+rVV10 single point in our DFT code, with a search for lower electronic states, 4 runs (112 to 125 atoms): 117 to 191 s each on 16 vCPUs (AMD EPYC, Intel Xeon).", "r²SCAN+rVV10 relaxation of a molecule in our DFT code, with the learned potential PET-MAD choosing the steps (13 atoms): 19 s on 8 vCPUs (AMD EPYC).", "r²SCAN+rVV10 single point of a molecule in our DFT code, with a search for lower electronic states (13 atoms): 30 s on 8 vCPUs (AMD EPYC).", "r²SCAN+rVV10 search for saddles and their ends in our DFT code, with the learned potential PET-MAD choosing the steps (125 atoms): 587 s on 16 vCPUs (AMD EPYC).", "rev-vdW-DF2 single point of a molecule in our DFT code, with a search for lower electronic states (13 atoms): 15 s on 8 vCPUs (AMD EPYC).", "RPBE single point of a molecule in our DFT code, with a search for lower electronic states (13 atoms): 14 s on 8 vCPUs (AMD EPYC).", "HSE06-D3(BJ) single point of a molecule in our DFT code, with a search for lower electronic states (13 atoms): 25 s on 8 vCPUs (AMD EPYC).", "ωB97M-V single point of a molecule in our DFT code, with a search for lower electronic states (13 atoms): 55 s on 8 vCPUs (AMD EPYC).", "rev-vdW-DF2 single point in our DFT code, with a search for lower electronic states (112 atoms): 70 s on 16 vCPUs (AMD EPYC).", "RPBE single point in our DFT code, with a search for lower electronic states (112 atoms): 209 s on 16 vCPUs (Intel Xeon Platinum 8259CL).", "HSE06-D3(BJ) single point in our DFT code, with a search for lower electronic states (112 atoms): 669 s on 16 vCPUs (AMD EPYC).", "ωB97M-V single point in our DFT code, with a search for lower electronic states (112 atoms): 65 s on one H100.", "rev-vdW-DF2 single points on 2 structures in our DFT code, with a search for lower electronic states (125 atoms): 223 s on 16 vCPUs (Intel Xeon).", "RPBE single points on 2 structures in our DFT code, with a search for lower electronic states (125 atoms): 141 s on 16 vCPUs (AMD EPYC).", "HSE06-D3(BJ) single points on 2 structures in our DFT code, with a search for lower electronic states (125 atoms): 4,083 s on 16 vCPUs (Intel Xeon).", "ωB97M-V single points on 2 structures in our DFT code, with a search for lower electronic states (125 atoms): 140 s on one H100.", "r²SCAN+rVV10 force constants by finite differences in our DFT code, 3 runs (112 to 125 atoms): 539 to 4,483 s each on 16 vCPUs (AMD EPYC, Intel Xeon).", "r²SCAN+rVV10 force constants by finite differences in our DFT code (13 atoms): 217 s on 8 vCPUs (AMD EPYC)."]}